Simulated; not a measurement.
{"formula": "TaNb3Se2", "space_group": "C2/m", "property": "electric field gradients and quadrupole couplings", "method": {"name": "r²SCAN", "program": "dft", "known_error": "In our tests on 74 crystals, 83 quadrupole couplings of various elements lay typically 10% from the measured ones, and within 25% four times in five, though small ones can be far off."}, "notes": ["The gradients are for atoms at rest. Vzz is the tensor's principal value of largest size. A coupling is the size of eQVzz/h, for the isotope's tabulated quadrupole moment Q (Stone, IAEA, INDC(NDS)-0833, 2021). A site's number counts its element's sites in the structure's order.", "Spin–orbit coupling is left out, which can move the gradients at and beside Ta. In our tests it moved some heavy elements' by next to nothing, and Bi's in Bi₂Se₃ by over half."], "caution": "Some of these results are doubtful; see the notes after them.", "structure": {"cell": {"a": 14.043, "b": 3.429, "c": 9.338, "beta": 92.38}, "sites": [["Ta", "4i", 0.2442, 0, 0.3776], ["Nb", "4i", 0.0858, 0, 0.6461], ["Nb", "4i", 0.2826, 0, 0.8771], ["Nb", "4i", 0.4148, 0, 0.6011], ["Se", "4i", 0.0766, 0, 0.186], ["Se", "4i", 0.3603, 0, 0.1399]], "relaxed_in": "r²SCAN", "starting_structure": "a calculated one, made by putting other elements into a structure from the Materials Project or the Crystallography Open Database and relaxing it with the learned potential PET-OMat"}, "values": {"sites": {"Ta": {"Vzz_1e21_V_per_m2": -18.7, "asymmetry": 0.21, "isotope": "181Ta", "quadrupole_coupling_size_MHz": 1433, "highest_NQR_line_MHz": 306}, "Nb1": {"Vzz_1e21_V_per_m2": 4.43, "asymmetry": 0.33, "Vzz_axis": "at 51° to its shortest bond (to Se)", "isotope": "93Nb", "quadrupole_coupling_size_MHz": 34.2, "highest_NQR_line_MHz": 5.66}, "Nb2": {"Vzz_1e21_V_per_m2": -8.91, "asymmetry": 0.28, "Vzz_axis": "at 32° to its shortest bond (to Se)", "isotope": "93Nb", "quadrupole_coupling_size_MHz": 68.9, "highest_NQR_line_MHz": 11.4}, "Nb3": {"Vzz_1e21_V_per_m2": -7.15, "asymmetry": 0.16, "Vzz_axis": "at 80° to its shortest bond (to Se)", "isotope": "93Nb", "quadrupole_coupling_size_MHz": 55.4, "highest_NQR_line_MHz": 9.21}, "Se1": {"Vzz_1e21_V_per_m2": 6.15, "asymmetry": 0.12}, "Se2": {"Vzz_1e21_V_per_m2": 3.64, "asymmetry": 0.16}}}, "ground_state": {"method": "r²SCAN", "program": "dft", "energy_above_hull_meV_per_atom": 11, "magnetic_order": "none"}, "notes_on_the_results": {"notes": ["By Löwdin's projections, Nb1's d orbitals hold 4.33 electrons, and dxy + dx²−y² − (dxz + dyz)/2 − dz² is +0.10, with z along the axis of Vzz; Nb2's d orbitals hold 4.42 electrons, and dxy + dx²−y² − (dxz + dyz)/2 − dz² is −0.23, with z along the axis of Vzz; Nb3's d orbitals hold 4.31 electrons, and dxy + dx²−y² − (dxz + dyz)/2 − dz² is −0.18, with z along the axis of Vzz. These counts move charge from anions to cations, so they compare only between sites with like neighbours, and to about 0.03 electron. A positive imbalance makes Vzz more positive, but uneven p orbitals, which aren't counted, often outweigh it.", "At Ta, Se1 and Se2, a coarser mesh of k-points may change the gradient by up to a quarter, or by 0.04 × 10²¹ V/m² where it is small."]}, "run_times": {"this_property": ["r²SCAN single point with electric field gradients, 2 runs (12 atoms): 13 s (432 k-points) and 27 s (960 k-points) on 16 vCPUs (AMD EPYC).", "r²SCAN single point (12 atoms, 432 k-points): 19 s on 16 vCPUs (AMD EPYC).", "Together these used 16 vCPU-minutes."]}}